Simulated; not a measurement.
{"fragment": "SiH3Cl", "formula": "SiH3Cl", "covered_by": "(EtCp)*, 3 in the cell, or 1.9 a nm²", "abbreviations": {"EtCp": "ethylcyclopentadienyl, C7H9"}, "face": "NiSi(111)", "about": "Part of a network of reactions for the thermal atomic layer deposition of NiSi on itself. The slab was cut from the crystal at rev-vdW-DF2's lattice (a = 5.156, b = 3.364, c = 5.600 Å), and is 8.2 Å thick, with its lowest 57% of atoms held and Ni and Si outermost. In rev-vdW-DF2 it had the lowest surface energy, by only 1 to 3%, of 39 endings of 9 low-index faces that aren't polar, each in its smallest cell, at chemical potentials midway between those of the film's equilibria with its two neighbouring solids. In rev-vdW-DF2's tests of this slab with Cl, CO and an adatom, a finer k-mesh than the energies' moved an energy of adsorption by up to 0.01 eV (0.8%), a wider cell (where the site was the same) by 0.009 eV (0.7%), and more held layers by 0.03 eV (2.3%), where the percentages are of those energies' mean size.", "method": "Plane-wave PAW DFT in our DFT code. rev-vdW-DF2 made the structures and vibrations, from starts that learned potentials proposed, and r²SCAN+rVV10, optB88-vdW and RPBE are single points on those structures. optB88-vdW is close kin to rev-vdW-DF2, so their agreement shows little. RPBE has no dispersion, so it binds large fragments too weakly, to the slab and to each other. A star marks what is adsorbed. Energies are electronic, with no zero-point energy unless they say so. PET-MAD ran with D3 dispersion. The slab is Ni56Si64, with its lowest 68 atoms held, in a cell of 1.54 nm² by 27.5 Å, with a dipole correction. Its k-mesh is 2×2 shifted for structures and 3×3 shifted for energies, which are extrapolated from a Gaussian smearing of 0.2 eV. Each energy had a search for lower electronic states. rev-vdW-DF2's also tested for a magnet, and the other methods have spin only where it found one. In a bond or a structure the slab's atoms are marked (s) and the layer's (l), and z is from the slab's highest atom under the layer alone. Atoms count as bonded within 1.22 times the sum of their covalent radii plus 0.1 Å, and hollows of different stacking aren't told apart. Wavenumbers are with the slab held still, so by the reduced mass the stretch of a bond to one of its atoms is too low, by up to about half where that atom is much the lighter. The layer is held still too, so the stretch of a heavy atom's bond to one of its light atoms can be several times too low. The layer's copies are spectators, and whatever the equation names is added to them. Every structure has that same count, which stay whole on the slab but are arranged anew, and its energy is taken against the layer alone, as its own search arranged it, which needn't be the lowest way. What is added can squeeze the spectators into the rest of a small cell, which can cost more than on a wide face at this coverage. Only a metal atom that is added, bare or in a complex, may bond to spectators, and not if one of its ligands is their like. Any other bond to one counts as another species, and so as another step. Whether such a layer would form, or last at a process's temperature, isn't tested here.", "the_layer_alone_in_rev-vdW-DF2": {"copies_by_their_bonds": {"C to 1 Si (×3)": 3}}, "known_errors": ["Against 9 binding energies of H, O and small molecules on Ru, Rh and Ir, derived from measurements, the mean absolute error was 0.33 eV (29% of the mean size) in rev-vdW-DF2, 0.49 (43%) in r²SCAN+rVV10, 0.33 (29%) in optB88-vdW and 0.29 (25%) in RPBE. In rev-vdW-DF2, all of them were too strong. RPBE's error is mostly that of NH₃ and two alkanes, which it binds too weakly or not at all. In rev-vdW-DF2, 7 differences between them of over 0.2 eV (0.61 on average) were 25% off, and 100% had the right sign. So rev-vdW-DF2 missed our pass mark (0.2 eV and 25%, with differences under 50% off and 85% right in sign). Trends between faces are barely tested. No measured case had a halogen, a precursor or a large ligand, or was on Mo or a compound.", "That check is of clean faces. Among spectators only two values were checked, water's binding among O on Ru and CO's barrier to burning among O on Rh (with 0.44 of a layer, against the measured 0.5), and the mean absolute error was 0.18 eV (20% of the mean size) in rev-vdW-DF2, 0.33 (37%) in r²SCAN+rVV10, 0.18 (21%) in optB88-vdW and 0.27 (30%) in RPBE. These are too few for a pass.", "A lower arrangement may exist. A fragment that is no step's reactant has seldom had such a start.", "Of 161 random states and tops on covered faces, a search twice as long from another seed found one lower by over 0.1 eV for 29 (18%), by 1.12 eV at most, and only a higher one for 25. It found one for 1 of the 2 that had none.", "In 14 random cases with no spin in the narrower cells, VASP's r²SCAN+rVV10 gave the saddles' heights over their two ends within 0.008 eV of this program's on average (1.0% of their mean size), and 0.04 eV at worst."], "search": "The learned potential PET-MAD relaxed 56 starts, and then 32 changes to the lowest. The starts brought the free molecule down onto the layer or into a hole in it, or took its poses from the clean face, so a lower form may lie behind a barrier. Some were set aside, as it broke up (1 start). Another learned potential relaxed the lowest again. DFT relaxed 5 of the proposed structures.", "reaction": "SiH3Cl(g) → SiH3Cl*", "its_energy_eV": {"covered": {"rev-vdW-DF2": -0.57, "r²SCAN+rVV10": -0.7, "optB88-vdW": -0.49, "RPBE": 0.3, "range": "1.00 eV, 194% of their mean size (0.21 eV without RPBE)", "signs": "differ, but only by RPBE's"}, "clean": {"rev-vdW-DF2": -0.35, "r²SCAN+rVV10": -0.37, "optB88-vdW": -0.41, "RPBE": 0.18}}, "rise_from_the_clean_face_eV": {"rev-vdW-DF2": -0.22, "r²SCAN+rVV10": -0.33, "optB88-vdW": -0.08, "RPBE": 0.13, "range": "0.46 eV, 242% of their mean size (0.25 eV without RPBE)", "signs": "differ, but only by RPBE's"}, "entrance": "PET-MAD pressed the molecule through the layer onto the slab and lifted it off in several ways, and DFT relaxed only the highest point of the lowest one or two, with the height of its centre held and springs that keep its bonds from stretching far, which can raise it. A point whose layer then moved by over 0.8 Å is passed over, so the easiest way in may be lower. It lay 5.0 Å from the slab, and at -0.25 eV against the free molecule in rev-vdW-DF2. So no clear barrier over the gas was seen, but the potential may hide one further in. The layer moved by up to 0.3 Å in that relaxation, so a point further in may lie higher.", "in_rev-vdW-DF2": {"bonded": "Si to 1 Ni and 1 Si; H to 1 Ni", "bonded_on_the_clean_face": "no bond to the slab", "bonds_to_the_slab_Å": {"Si1–Ni(s)": [2.35], "Si1–Si(s)": [2.67], "H2–Ni(s)": [1.52]}, "own_bonds_Å": {"Si1–H2": 1.81, "Si1–H3": 1.5, "Si1–H4": 1.5, "Si1–Cl5": 2.16}, "bader_charge_e": -0.2, "bader_charges_e": {"Si1": 2.15, "H2": -0.3, "H3": -0.65, "H4": -0.63, "Cl5": -0.76}, "work_function_eV": {"the_layer_alone": 3.83, "with_it": 4.06}, "wavenumbers_cm-1": "47 61 110 156 235 386 437 503 702 734 802 846 1776 2045 2106", "to_the_nearest_spectators_Å": ["Cl5–H(l) 2.84", "Cl5–H(l) 3.03", "H3–H(l) 3.69"], "structure_Å": "Si1 0.00 0.00 2.07; H2 0.60 -1.49 1.25; H3 1.19 0.00 2.98; H4 -0.69 1.34 2.10; Cl5 -1.42 -1.13 3.25; Ni(s) 0.09 -0.94 -0.08; Si(s) 1.43 1.01 0.05; H(l) -0.02 -3.41 2.30; H(l) -3.98 -2.19 4.46; H(l) 4.38 1.85 2.79"}, "notes": ["Some of the clean face's values are from a cell of another width.", "SiH3Cl* is bound differently on the clean face (no bond to the slab), so the two faces' values are of unlike states."], "doubts": ["Some of these results are doubtful; see the notes after them."], "notes_on_the_results": {"doubts": ["In rev-vdW-DF2 1 of 5 starts of SiH3Cl* didn't stay as they were. The lowest of those became SiH2Cl* + H*, 0.16 eV below the given state, which may be short-lived."]}, "run_times": ["a search for a fragment's layers with the learned potential PET-MAD (200 atoms): 2,948 s on 16 vCPUs (AMD EPYC).", "anneals by molecular dynamics, and relaxations with a learned potential, and not DFT (168 atoms): 89 s on one shared H100.", "relaxations with a learned potential, and not DFT, 2 runs (168 to 173 atoms): 2 s each on one shared H100.", "rev-vdW-DF2 relaxation of a slab in our DFT code, 9 runs (168 to 173 atoms): 243 to 1,248 s each on 16 vCPUs (AMD EPYC, Intel Xeon).", "rev-vdW-DF2 single point on a slab in our DFT code, with a search for lower electronic states, 6 runs (168 to 173 atoms): 46 to 1,881 s each on 16 vCPUs (AMD EPYC, Intel Xeon).", "a search for a fragment's poses with the learned potential PET-MAD (125 atoms): 343 s on 16 vCPUs (AMD EPYC).", "a search for a fragment's poses among spectators with the learned potential PET-MAD (173 atoms): 1,255 s on 16 vCPUs (Intel Xeon).", "r²SCAN+rVV10 single point on a slab in our DFT code, with a search for lower electronic states, 4 runs (168 to 173 atoms): 315 to 688 s each on 16 vCPUs (AMD EPYC, Intel Xeon).", "optB88-vdW single point on a slab in our DFT code, with a search for lower electronic states, 4 runs (168 to 173 atoms): 131 to 513 s each on 16 vCPUs (AMD EPYC, Intel Xeon).", "RPBE single point on a slab in our DFT code, with a search for lower electronic states, 4 runs (168 to 173 atoms): 120 to 247 s each on 16 vCPUs (AMD EPYC, Intel Xeon).", "rev-vdW-DF2 force constants of an adsorbate by finite differences in our DFT code (173 atoms): 1,723 s on 16 vCPUs (Intel Xeon).", "rev-vdW-DF2 relaxation with a molecule's height held in our DFT code, with the learned potential PET-MAD choosing the steps, 2 runs (173 atoms): 373 to 421 s each on 16 vCPUs (Intel Xeon)."]}